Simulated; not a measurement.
{"material": "amorphous SiO₂/largely crystalline HfO₂ with an oxide layer of 75% Sn and 25% Lu", "family": "dipole layers between amorphous silica and largely crystalline hafnia", "design": {"dopant": "Lu", "codopant": "Sn", "share": 75}, "added_cations_1e14_per_cm2": {"Lu": 1.81, "Sn": 5.44}, "method": "Learned potentials made this structure. NEP89 quenched the two films, and PET-MAD relaxed them, and then, with every mass set to 25 u, melted the middle of the stack at 5000 K, held it at 3200 K for 4.5 ps, cooled it to 1400 K in 9 ps and then to 100 K, and relaxed it. r²SCAN at 500 eV (PAW, Γ point, dipole correction) then relaxed it for up to 12 steps, towards 0.12 eV/Å. Atoms tagged 0 stayed where the potentials put them, and those tagged 2 moved as one body. The undoped stacks' and crystalline oxides' values were calculated beforehand in the DFT code, with the same PAW files. A threshold shift is the vacuum step of a blank, which is the same stack with a layer of HfO₂, less this stack's.", "check_against_measurements": "This method missed its check: for six elements, differences between mean shifts were 0.32 V off, where 0.25 was allowed and predicting no change gives 0.44. That supports a large change's direction, and not its size. The other quantities are unchecked. No measured shift was compared for Lu. No measured shift was compared for Sn.", "limits": "There is no silicon channel, gate metal or fixed charge, and the layer was put at the interface by hand. The potentials have no explicit long-range electrostatics. PET-MAD's energies favour large dipoles more than r²SCAN's do, so it probably exaggerates differences between layers. The slab's free faces can set its gap. The melt's height is fixed by an assumed volume for each oxide, which the added thickness mostly repeats.", "note": "This is one small glass. Its step scatters from glass to glass by 0.6 to 1.2 V, depending on the layer, so only the mean of many is a prediction. A state's shares are as the DFT code divides it among the atoms, and another division would give other shares.", "zero_of_the_shifts": "The blank only adds HfO₂ to HfO₂, which should shift nothing, yet its vacuum step lies 0.26 ± 0.05 V from that of the stack with no layer, for an unknown cause. So the zero of these shifts is unsure by about that much, and those from the blank were mostly more negative than the measured ones. This layer's mean shift is negative from the blank and positive from the stack with no layer, so the calculation doesn't show which way it moves a threshold.", "threshold_shift_of_all_cells_V": {"mean": -0.09, "standard_error": 0.071, "cells": 122, "mean_from_the_stack_with_no_layer": 0.162}, "r2SCAN": {"vacuum_step_hafnia_less_silica_eV": -1.434, "slab_gap_eV": 3.152, "highest_filled_state_shares": {"O": 0.96, "Si": 0.01, "Hf": 0.0, "Sn": 0.02, "Lu": 0.0}, "lowest_empty_state_shares": {"O": 0.6, "Si": 0.03, "Hf": 0.03, "Sn": 0.33, "Lu": 0.01}, "threshold_shift_V": 0.167, "largest_force_left_eV_per_angstrom": 0.095, "dopants": {"Lu": {"effective_coordination_number": 5.91, "oxygen_bond_angstrom": 2.266, "share_of_its_oxygens_on_Si": 0.85, "share_of_its_oxygens_on_Hf": 0.31}, "Sn": {"effective_coordination_number": 4.71, "oxygen_bond_angstrom": 2.006, "share_of_its_oxygens_on_Si": 0.67, "share_of_its_oxygens_on_Hf": 0.21}}, "Si_O_Si_bridges": 37, "oxygens_on_one_Si": 22, "O_O_bonds": 0}, "structure_from_the_learned_potentials": {"cell_angstrom": [10.5, 10.5, 29.0], "elements": "O O Si O O O O O O Si Si O Si Si Si O O O Si O O O Si O O O Si Si O O Si O O O Si O Si O O Si O O O O O Si O Si O Si Si O O Si Si Si O O O O O Si O O O O Si Si O O O O Hf O O Hf Hf O O Hf O O O Hf O O O O O O O O O Hf O O O Hf Hf O O Hf O Hf O O Hf O Hf O Hf O O O Hf O Hf Hf O O O O O Hf Hf O Hf Hf Hf Hf O O O O O O Hf O O O O Hf O O O Sn Sn O O O O O Sn Sn O Lu O Lu O O O O Sn O O Sn O", "tags": "01111011100000101111101111100001011011100010001001100011011011101101010121122121111122211211222211222111122221212111122222112112111111221122222211111111111111111111111", "positions_angstrom": [[4.499, 5.243, 7.928], [1.788, 2.386, 9.65], [4.31, 0.953, 16.429], [7.216, 7.581, 10.609], [10.084, 6.729, 12.667], [5.368, 9.921, 7.757], [2.937, 5.992, 14.15], [9.555, 8.608, 10.939], [7.817, 3.74, 13.844], [0.792, 3.009, 8.578], [7.914, 2.068, 6.304], [8.447, 5.785, 8.437], [2.76, 0.124, 5.563], [0.438, 2.083, 5.793], [9.326, 5.074, 9.648], [2.792, 8.955, 5.15], [1.379, 3.637, 11.914], [10.454, 6.15, 10.097], [9.033, 10.279, 15.552], [5.686, 5.489, 10.279], [7.735, 8.842, 12.941], [0.823, 3.657, 5.408], [3.063, 8.013, 10.522], [5.692, 1.136, 9.726], [8.241, 5.031, 10.869], [5.416, 0.205, 12.359], [2.567, 2.981, 10.958], [3.788, 9.513, 7.951], [1.086, 4.467, 7.859], [6.609, 2.054, 5.298], [2.963, 7.455, 5.981], [3.313, 6.613, 9.764], [4.731, 3.863, 5.673], [5.328, 8.226, 14.55], [4.259, 5.337, 9.54], [4.02, 1.155, 5.145], [0.403, 3.038, 13.055], [8.899, 4.005, 16.438], [1.535, 7.959, 11.108], [8.201, 5.135, 6.98], [9.337, 1.757, 5.55], [6.716, 5.608, 6.411], [7.523, 1.287, 13.936], [8.079, 3.522, 7.008], [2.84, 0.066, 7.182], [6.01, 0.874, 8.173], [1.744, 3.831, 16.328], [5.057, 2.26, 5.831], [9.622, 5.495, 6.21], [7.983, 2.427, 12.88], [6.356, 0.81, 11.157], [3.342, 8.028, 7.458], [1.396, 0.926, 5.103], [5.08, 5.308, 6.398], [7.997, 8.815, 11.351], [7.766, 5.218, 16.476], [7.493, 1.018, 7.494], [3.215, 1.865, 11.886], [2.223, 8.648, 16.417], [1.676, 6.366, 5.998], [3.552, 4.083, 10.293], [6.939, 6.058, 11.091], [9.909, 3.565, 9.362], [4.261, 6.503, 5.6], [3.404, 9.303, 9.556], [8.035, 6.281, 15.323], [0.707, 5.04, 6.347], [0.035, 7.347, 11.209], [0.707, 1.94, 7.375], [9.558, 2.387, 12.448], [5.08, 1.998, 7.444], [7.515, 10.241, 10.76], [9.134, 4.752, 22.358], [5.474, 10.318, 20.243], [7.987, 5.591, 18.05], [3.882, 2.165, 23.463], [7.382, 2.166, 23.465], [0.349, 8.182, 18.506], [5.632, 6.114, 23.838], [2.175, 9.024, 18.356], [3.607, 2.614, 18.204], [5.654, 7.609, 20.151], [9.049, 7.579, 20.069], [8.967, 9.01, 18.57], [0.378, 8.889, 22.082], [9.135, 3.31, 23.887], [3.882, 8.888, 22.079], [9.639, 9.213, 16.627], [0.394, 2.692, 18.134], [3.886, 6.166, 21.88], [2.066, 2.412, 20.089], [7.355, 10.466, 18.399], [7.377, 8.887, 22.08], [9.127, 10.001, 22.365], [7.38, 6.168, 21.88], [9.128, 0.866, 23.838], [2.18, 5.095, 20.266], [0.393, 6.608, 19.834], [5.63, 10.004, 22.368], [7.387, 3.638, 22.072], [2.131, 3.308, 23.881], [0.462, 1.196, 19.723], [1.063, 0.352, 17.891], [5.384, 3.682, 18.216], [9.053, 5.036, 20.267], [0.383, 6.169, 21.878], [5.635, 4.754, 22.356], [5.631, 0.869, 23.844], [0.379, 7.411, 23.468], [9.328, 10.298, 20.119], [3.881, 7.412, 23.468], [2.804, 1.282, 15.85], [9.126, 8.556, 23.892], [7.42, 2.86, 18.283], [9.233, 3.899, 18.586], [2.205, 7.568, 19.939], [7.352, 6.468, 19.797], [0.381, 2.165, 23.462], [2.13, 6.112, 23.834], [3.885, 3.636, 22.07], [2.131, 0.866, 23.835], [0.378, 0.917, 21.879], [1.165, 2.028, 14.105], [7.378, 1.382, 19.776], [7.377, 7.412, 23.469], [0.407, 5.236, 18.377], [2.095, 3.966, 18.603], [2.13, 10.0, 22.363], [5.671, 9.081, 18.684], [3.929, 6.486, 19.743], [5.742, 5.025, 19.947], [9.216, 2.323, 19.96], [3.796, 5.128, 18.202], [2.218, 10.308, 20.13], [3.888, 0.917, 21.881], [2.13, 8.555, 23.891], [3.794, 1.248, 19.77], [6.879, 6.042, 12.697], [7.378, 0.918, 21.882], [0.383, 3.638, 22.068], [5.628, 8.559, 23.897], [2.134, 4.752, 22.356], [9.131, 6.114, 23.836], [5.633, 3.312, 23.883], [4.013, 8.006, 18.298], [8.624, 5.644, 13.55], [0.745, 8.626, 15.172], [10.019, 9.918, 14.299], [5.538, 2.326, 19.841], [4.046, 8.049, 11.811], [0.2, 6.766, 15.421], [4.186, 0.061, 17.851], [1.378, 5.289, 15.076], [0.929, 1.867, 16.308], [4.764, 0.304, 14.978], [7.443, 2.432, 15.864], [7.265, 7.947, 18.253], [3.06, 0.731, 13.603], [6.324, 4.46, 16.456], [9.448, 1.323, 16.043], [7.039, 2.237, 11.59], [5.457, 2.068, 16.673], [6.365, 9.85, 13.981], [7.436, 10.103, 15.672], [2.233, 9.184, 13.786], [3.675, 7.755, 13.71], [10.46, 4.371, 13.947]]}, "structure_after_r2SCAN": {"cell_angstrom": [10.5, 10.5, 29.0], "elements": "O O Si O O O O O O Si Si O Si Si Si O O O Si O O O Si O O O Si Si O O Si O O O Si O Si O O Si O O O O O Si O Si O Si Si O O Si Si Si O O O O O Si O O O O Si Si O O O O Hf O O Hf Hf O O Hf O O O Hf O O O O O O O O O Hf O O O Hf Hf O O Hf O Hf O O Hf O Hf O Hf O O O Hf O Hf Hf O O O O O Hf Hf O Hf Hf Hf Hf O O O O O O Hf O O O O Hf O O O Sn Sn O O O O O Sn Sn O Lu O Lu O O O O Sn O O Sn O", "tags": "01111011100000101111101111100001011011100010001001100011011011101101010121122121111122211211222211222111122221212111122222112112111111221122222211111111111111111111111", "positions_angstrom": [[4.499, 5.243, 7.928], [1.89, 2.46, 9.596], [5.113, 1.397, 16.36], [7.445, 7.779, 10.538], [10.293, 6.813, 12.529], [5.368, 9.921, 7.757], [3.584, 6.228, 14.02], [9.864, 8.674, 10.703], [8.317, 4.028, 13.677], [0.792, 3.009, 8.578], [7.914, 2.068, 6.304], [8.447, 5.785, 8.437], [2.76, 0.124, 5.563], [0.438, 2.083, 5.793], [9.426, 5.155, 9.622], [2.792, 8.955, 5.15], [1.882, 3.754, 11.86], [10.618, 6.206, 9.97], [9.816, 10.62, 15.446], [5.876, 5.672, 10.137], [8.237, 9.029, 12.801], [0.823, 3.657, 5.408], [3.275, 8.03, 10.526], [5.911, 1.224, 9.743], [8.395, 5.259, 10.913], [5.935, 0.453, 12.392], [2.859, 2.952, 10.82], [3.788, 9.513, 7.951], [1.086, 4.467, 7.859], [6.609, 2.054, 5.298], [2.963, 7.455, 5.981], [3.421, 6.597, 9.804], [4.731, 3.863, 5.673], [5.994, 8.49, 14.439], [4.411, 5.373, 9.521], [4.02, 1.155, 5.145], [0.972, 3.223, 13.076], [9.721, 4.498, 16.312], [1.792, 7.951, 11.194], [8.201, 5.135, 6.98], [9.337, 1.757, 5.55], [6.716, 5.608, 6.411], [8.083, 1.584, 13.92], [8.079, 3.522, 7.008], [2.84, 0.066, 7.182], [6.01, 0.874, 8.173], [2.527, 4.234, 16.212], [5.057, 2.26, 5.831], [9.622, 5.495, 6.21], [8.516, 2.648, 12.781], [6.775, 0.995, 11.086], [3.342, 8.028, 7.458], [1.396, 0.926, 5.103], [5.08, 5.308, 6.398], [8.352, 8.98, 11.195], [8.578, 5.69, 16.373], [7.493, 1.018, 7.494], [3.538, 1.783, 11.653], [3.035, 9.182, 16.353], [1.676, 6.366, 5.998], [3.9, 4.012, 10.195], [7.054, 6.282, 11.003], [9.939, 3.603, 9.401], [4.261, 6.503, 5.6], [3.453, 9.326, 9.544], [8.679, 6.709, 15.148], [0.707, 5.04, 6.347], [0.282, 7.396, 11.085], [0.707, 1.94, 7.375], [10.108, 2.576, 12.469], [5.08, 1.998, 7.444], [7.887, 10.41, 10.618], [10.051, 5.322, 22.258], [6.407, 10.87, 20.14], [8.839, 6.106, 17.923], [4.799, 2.735, 23.363], [8.299, 2.736, 23.365], [1.268, 8.706, 18.454], [6.548, 6.684, 23.738], [3.101, 9.545, 18.278], [4.48, 3.12, 18.1], [6.567, 8.151, 20.062], [9.962, 8.111, 19.99], [9.892, 9.536, 18.51], [1.295, 9.458, 21.982], [10.052, 3.879, 23.787], [4.799, 9.457, 21.979], [10.524, 9.658, 16.559], [1.215, 3.178, 18.03], [4.803, 6.736, 21.78], [2.932, 2.964, 19.97], [8.272, 10.997, 18.284], [8.293, 9.456, 21.98], [10.044, 10.57, 22.265], [8.297, 6.737, 21.78], [10.045, 1.436, 23.738], [3.076, 5.632, 20.143], [1.316, 7.124, 19.728], [6.547, 10.574, 22.268], [8.304, 4.207, 21.972], [3.048, 3.877, 23.781], [1.332, 1.741, 19.64], [1.885, 0.848, 17.817], [6.242, 4.185, 18.123], [9.949, 5.578, 20.152], [1.3, 6.738, 21.778], [6.552, 5.324, 22.256], [6.548, 1.439, 23.744], [1.296, 7.981, 23.368], [10.211, 10.852, 20.045], [4.798, 7.982, 23.368], [3.628, 1.747, 15.764], [10.043, 9.125, 23.792], [8.295, 3.349, 18.171], [10.098, 4.419, 18.478], [3.139, 8.1, 19.842], [8.267, 7.004, 19.694], [1.298, 2.734, 23.362], [3.047, 6.682, 23.734], [4.802, 4.206, 21.97], [3.047, 1.435, 23.735], [1.295, 1.487, 21.778], [1.822, 2.225, 14.082], [8.267, 1.901, 19.672], [8.294, 7.981, 23.369], [1.285, 5.746, 18.265], [2.967, 4.48, 18.464], [3.047, 10.569, 22.263], [6.587, 9.598, 18.601], [4.844, 7.003, 19.625], [6.64, 5.566, 19.835], [10.087, 2.881, 19.886], [4.678, 5.631, 18.094], [3.112, 10.859, 20.043], [4.805, 1.487, 21.781], [3.047, 9.125, 23.791], [4.675, 1.791, 19.683], [6.888, 6.282, 12.618], [8.295, 1.487, 21.781], [1.3, 4.207, 21.968], [6.544, 9.128, 23.797], [3.051, 5.321, 22.256], [10.048, 6.684, 23.736], [6.55, 3.881, 23.783], [4.946, 8.505, 18.179], [8.722, 5.984, 13.334], [1.553, 9.014, 15.123], [10.754, 10.206, 14.18], [6.42, 2.861, 19.743], [4.453, 8.111, 11.632], [0.987, 7.172, 15.341], [4.995, 0.562, 17.817], [1.967, 5.588, 14.907], [1.72, 2.272, 16.221], [5.538, 0.584, 15.009], [8.251, 2.874, 15.802], [8.19, 8.477, 18.176], [3.799, 0.959, 13.53], [7.15, 4.907, 16.372], [10.184, 1.693, 15.913], [7.57, 2.379, 11.495], [6.291, 2.488, 16.575], [7.053, 10.131, 13.985], [8.255, 10.263, 15.572], [3.011, 9.434, 13.695], [4.397, 7.936, 13.567], [11.094, 4.558, 13.929]]}, "run_times": ["melt and quench of 2 cells with the learned potential PET-MAD, 64 runs (167 atoms): 2,305 to 6,877 s each on 4 vCPUs (AMD EPYC, Intel Xeon).", "r²SCAN relaxation, 128 runs (167 atoms): 154 to 1,148 s each on 16 vCPUs (AMD EPYC, Intel Xeon).", "HSE06 single point, 4 runs (167 atoms): 559 to 958 s each on 16 vCPUs (AMD EPYC, Intel Xeon)."]}